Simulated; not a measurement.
{"property": "core-level binding energies and their shifts (XPS)", "surface": "bare monoclinic HfO₂(001)", "species": "SiMe3Cl (chlorotrimethylsilane), adsorbed whole. Its Cl is bonded to 1 Hf of the surface. Within the slab 1 Hf–O bond opened and 1 Hf–O bond formed.", "structure_from": "r²SCAN+rVV10 in our DFT code relaxed it, after a search with a learned potential. It's the lowest structure found in which the adsorbate stays whole, but the search also met a lower product of a reaction. In that functional it lies at -1.39 eV from the clean slab and the free adsorbate.", "series": ["Core levels after adsorption of trimethylsilyl compounds, Me3SiX, on bare monoclinic HfO₂(001), changing the group X", "Core levels after adsorption of the methylchlorosilanes on bare monoclinic HfO₂(001), changing the number of Cl", "Core levels after adsorption of SiMe3Cl on bare HfO₂, changing its form and face", "Core levels after adsorption of SiMe3Cl on monoclinic HfO₂(001), changing how the surface is ended"], "slab": "The slab was cut from the bulk crystal, with 4 trilayers, of which the lowest is held. Its back is bare and relaxed. Here its cell has 64 O, 32 Hf, Si, 3 C, 9 H and Cl in all, on 1.06 nm², which makes 0.95 of the added species per nm². The clean face is metastable, as a rearranged form of a slab of 96 atoms lies about 0.4 eV lower in r²SCAN+rVV10.", "definition": "A binding energy is the energy that takes one electron out of that atom's core shell, with the other electrons relaxed and the nuclei held, as in the main line of an X-ray photoelectron spectrum (XPS). It counts from the clean face's vacuum level, with the substrate's own lines held where they are on the clean face, as spectra are aligned in practice. A measured spectrum counts from the sample's Fermi level, and so lies several eV lower, so it's the distances between the lines here, the substrate's included, that compare with one. A shift is this line less the other, so that a positive one is a higher binding energy. Its initial-state part is the change in the depth of the shell's Kohn–Sham level without a hole, and its final-state part is the rest, which is negative where the hole is better screened. Satellites, multiplets and vibrations are left out.", "method": "Plane-wave PAW DFT in VASP 6.6.1, in r²SCAN, HSE06 and PBEsol, all on that one structure, with a cutoff of 450 eV, real-space projectors, Gaussian smearing of 0.05 eV, the Γ point, and the Coulomb kernel cut off across the vacuum. The PAW files are O, Hf_sv_GW, Si_GW, C, H and Cl_GW. Each energy is the difference of two self-consistent total energies, with and without the hole (ΔSCF). The hole is spherical and has no spin, and the rest of the core is frozen. The runs have no spin. The electron leaves the slab. Our own classical correction turns the thin slab, with a hole in every cell, into a thick solid with one hole. It treats the hole as a charge in a layered dielectric (after Komsa and Pasquarello, Phys. Rev. Lett. 110, 095505, 2013), whose permittivity is the slab's own answer to a field in r²SCAN. With a hole the bands' fillings are held, with few or no empty bands, so VASP's warnings of too few bands and of their order are expected. The energy is minimised until a step gains under 3 meV, or for at most 16 steps (twice, if those still gain over 30), in PBEsol from the ground state's orbitals, and then in each other functional from the last one's. That aims at the state which grows out of the ground state, though where the hole pulls an empty level down, electrons can drift into it. Charges are Bader's, from critic2, and count the hole's own. They're only a rough guide to a shift, since a hole makes its atom's basin swell, and the border between two atoms of one element moves easily. So a species' gain of Bader electrons overstates what the hole draws from the slab, most of all where its atom is bonded to the surface. A bond here is a distance within about 0.4 Å of the sum of two covalent radii.", "scale": "The calculation gives only differences, so each functional is made to match one measured line of each element, which no shift depends on: Si 2p3/2 at 107.1 eV in SiH4 gas (our estimate from the 107.3 eV that Ozaki et al., 2016 give for Si 2p, which we take for the doublet's centre); Cl 2p3/2 at 207.39 eV in HCl gas (as given by Beach, 1985); C 1s at 290.84 eV in CH4 gas (as given by Wang and Chong, 2025); Hf 4f7/2 at 14.2 eV from the Fermi level in hafnium (as given by the X-Ray Data Booklet), with HSE06 made to match r²SCAN on HfCl4 gas instead; O 1s at 539.9 eV in H2O gas (as given by Ozaki et al., 2016). ", "known_errors": "Our lab check was on OH, water and small molecules on oxides, half of them on TiO₂. r²SCAN missed 14 measured shifts between two lines of one element in one sample by 0.30 eV on average, or 11% of their mean size (HSE06 by 0.31 eV and PBEsol by 0.29 eV), and by 1.1 at most, and had the right sign in 14 of the 14 of 0.2 eV or more. It missed 4 distances between lines of unlike elements by 0.34 eV on average, or 0.16% (HSE06 by 0.26 eV and PBEsol by 0.53 eV), and by 0.5 at most. That met our own marks. It had no case like this one, with such a species on this sort of substrate, so these values' errors may be larger. A transition metal's own line in a compound is less sure: r²SCAN missed 6 measured shifts of Ti, Cr, Fe and Co between gases by 0.45 eV on average, or 18% (HSE06 by 0.30 eV). The scale of Hf is set in a metallic crystal, and carries over to other materials less well. On such scales r²SCAN's binding energies of gases were off from measurements by -0.1 to +0.1 eV for Sn, -1.2 to -0.3 eV for Ti, -1.1 to -0.3 eV for Cr, +0.3 to +0.4 eV for Fe and +0.2 to +0.9 eV for Co (at most 0.3%), and no other element was tested. A distance between such a line and another element's has that error too, and shifts between like compounds should be surer. On the molecules by which we chose the PAW files, r²SCAN's shifts differed on average from those of all-electron PySCF, whose whole core relaxes, by 0.18 eV for Si (7%; 6 molecules; 0.11 eV in the final-state part alone), 0.09 eV for Cl (3%; 7 molecules; 0.03 eV in the final-state part alone), 0.05 eV for C (1%; 10 molecules; 0.03 eV in the final-state part alone), 0.04 eV for Hf (2%; 3 molecules; 0.25 eV in the final-state part alone) and 0.03 eV for O (2%; 8 molecules; 0.05 eV in the final-state part alone). In tests on a few insulators and semiconductors, a line moved by 0.03 eV on average and 0.16 at most with the holes twice as far apart, at the same coverage (21 holes, in PBEsol); by 0.03 eV on average and 0.10 at most with a thicker slab (9 holes, in PBEsol); by 0.01 eV on average and 0.08 at most with a finer k-mesh (15 holes, in PBEsol); by 0.03 eV on average and 0.13 at most with a cutoff of 600 eV and exact projectors (9 holes, in r²SCAN). Between our thin slabs of one compound, the distance of the substrate's own lines from each other varies by up to about 0.4 eV (0.7 in SrTiO₃). No shift of a surface species from a free molecule was checked against measurements, and such a one also has the error of the face's vacuum level. The lines are for this coverage, and include the field of the species in the other cells. In three PBEsol tests outside metals, a quarter of the coverage moved a line by 0.14 to 0.37 eV, or 14 to 27% of the species' change to the vacuum level. A line also depends on its structure: bonds 0.02 Å shorter moved one molecule's Hf 4f by 0.22 eV.", "substrate": {"about": "Its own lines are of a hole on one atom near the clean slab's middle, which is only 5 Å under its outermost atoms, moved by their initial-state shifts to the mean of that element's atoms there.", "binding_energy_eV": {"Hf 4f7/2": {"r²SCAN": 22.11, "HSE06": 22.1, "PBEsol": 21.76}, "O 1s": {"r²SCAN": 536.05, "HSE06": 536.04, "PBEsol": 536.18}}, "standard_deviation_of_those_atoms'_levels_in_r²SCAN_eV": {"Hf": 0.02, "O": 0.19}, "electronic_permittivity_in_the_slab's_middle_in_r²SCAN": 4.2, "change_of_the_vacuum_level_from_the_clean_face's_in_r²SCAN_eV": -1.23}, "lines": [{"line": "Si 2p3/2", "atom": "Si1", "which_is": "Si in SiMe3Cl, bonded to 3 C and Cl", "atoms_like_it_with_itself": 1, "bond_lengths_ang": {"C": [1.84, 1.85, 1.85], "Cl": [2.19]}, "height_over_the_clean_face's_outermost_heavy_atom_ang": 2.8, "binding_energy_eV": {"r²SCAN": 107.5, "HSE06": 107.58, "PBEsol": 107.42}, "shifts": [{"from": "free SiMe3Cl's Si bonded to 3 C and Cl", "eV": {"r²SCAN": 0.59, "HSE06": 0.63, "PBEsol": 0.52}, "initial-state_part_in_r²SCAN_eV": 1.58, "final-state_part_in_r²SCAN_eV": -0.99}], "in_r²SCAN": {"bader_charge_without_and_with_the_hole_e": [2.77, 1.84], "species'_gain_of_bader_electrons_with_the_hole": 0.12, "correction_for_the_hole's_images_already_included_eV": 3.6}}, {"line": "Cl 2p3/2", "atom": "Cl2", "which_is": "Cl in SiMe3Cl, bonded to Si, and to Hf of the surface", "atoms_like_it_with_itself": 1, "bond_lengths_ang": {"Si": [2.19], "surface Hf": [2.62]}, "height_over_the_clean_face's_outermost_heavy_atom_ang": 1.1, "binding_energy_eV": {"r²SCAN": 206.33, "HSE06": 206.34, "PBEsol": 206.24}, "shifts": [{"from": "free SiMe3Cl's Cl bonded to Si", "eV": {"r²SCAN": 1.01, "HSE06": 1.04, "PBEsol": 0.91}, "initial-state_part_in_r²SCAN_eV": 2.47, "final-state_part_in_r²SCAN_eV": -1.46}], "in_r²SCAN": {"bader_charge_without_and_with_the_hole_e": [-0.75, -0.03], "species'_gain_of_bader_electrons_with_the_hole": 0.14, "correction_for_the_hole's_images_already_included_eV": 3.38}}, {"line": "C 1s", "atom": "C3", "which_is": "C in SiMe3Cl, bonded to 3 H and Si", "atoms_like_it_with_itself": 3, "bond_lengths_ang": {"H": [1.09, 1.09, 1.09], "Si": [1.85]}, "height_over_the_clean_face's_outermost_heavy_atom_ang": 3.3, "binding_energy_eV": {"r²SCAN": 290.37, "HSE06": 290.41, "PBEsol": 290.38}, "shifts": [{"from": "free SiMe3Cl's C bonded to 3 H and Si", "eV": {"r²SCAN": 0.22, "HSE06": 0.25, "PBEsol": 0.19}, "initial-state_part_in_r²SCAN_eV": 1.15, "final-state_part_in_r²SCAN_eV": -0.93}], "in_r²SCAN": {"bader_charge_without_and_with_the_hole_e": [-0.79, -1.43], "species'_gain_of_bader_electrons_with_the_hole": 0.09, "range_of_the_like_atoms'_initial-state_shifts_from_this_one_eV": [-0.1, 0.21], "correction_for_the_hole's_images_already_included_eV": 3.69}}, {"line": "Hf 4f7/2", "atom": "Hf4", "which_is": "surface Hf bonded to 4 O, and to Cl of the species", "atoms_like_it_with_itself": 1, "bond_lengths_ang": {"O": [1.91, 1.93, 2.05, 2.07], "species Cl": [2.62]}, "height_over_the_clean_face's_outermost_heavy_atom_ang": -0.9, "binding_energy_eV": {"r²SCAN": 22.38, "HSE06": 22.38, "PBEsol": 22.02}, "shifts": [{"from": "the substrate's own line", "eV": {"r²SCAN": 0.26, "HSE06": 0.28, "PBEsol": 0.26}, "initial-state_part_in_r²SCAN_eV": 0.08, "final-state_part_in_r²SCAN_eV": 0.18}], "in_r²SCAN": {"bader_charge_without_and_with_the_hole_e": [2.51, 2.65], "correction_for_the_hole's_images_already_included_eV": 3.03}}, {"line": "O 1s", "atom": "O5", "which_is": "surface O bonded to 2 Hf", "atoms_like_it_with_itself": 1, "bond_lengths_ang": {"Hf": [1.95, 2.02]}, "height_over_the_clean_face's_outermost_heavy_atom_ang": 0.0, "binding_energy_eV": {"r²SCAN": 534.94, "HSE06": 534.89, "PBEsol": 535.11}, "shifts": [{"from": "the substrate's own line", "eV": {"r²SCAN": -1.1, "HSE06": -1.15, "PBEsol": -1.08}, "initial-state_part_in_r²SCAN_eV": -1.1, "final-state_part_in_r²SCAN_eV": 0.0}], "in_r²SCAN": {"bader_charge_without_and_with_the_hole_e": [-1.25, -0.75], "correction_for_the_hole's_images_already_included_eV": 3.07}}, {"line": "Hf 4f7/2", "atom": "Hf6", "which_is": "surface Hf bonded to 6 O", "atoms_like_it_with_itself": 1, "bond_lengths_ang": {"O": [2.02, 2.07, 2.13, 2.14, 2.15, 2.27]}, "height_over_the_clean_face's_outermost_heavy_atom_ang": -0.8, "binding_energy_eV": {"r²SCAN": 21.9, "HSE06": 21.89, "PBEsol": 21.57}, "shifts": [{"from": "the substrate's own line", "eV": {"r²SCAN": -0.21, "HSE06": -0.21, "PBEsol": -0.18}, "initial-state_part_in_r²SCAN_eV": -0.34, "final-state_part_in_r²SCAN_eV": 0.13}], "in_r²SCAN": {"bader_charge_without_and_with_the_hole_e": [2.64, 2.77], "correction_for_the_hole's_images_already_included_eV": 3.01}}], "agreement_of_the_functionals": {"shifts_whose_sign_they_agree_on": 6, "shifts_whose_sign_they_disagree_on": 0, "their_mean_span": "0.07 eV, or 12% of the shifts' mean size"}, "clean_face's_top_atoms'_binding_energies_in_r²SCAN_eV": ["O bonded to 2 Hf, 0.3 Å deep: 535.15", "Hf bonded to 5 O, 0.9 Å deep: 22.14", "Hf bonded to 6 O, 1.1 Å deep: 21.97", "O bonded to 3 Hf, 1.7 Å deep: 536.33", "O bonded to 4 Hf, 2.0 Å deep: 536.36", "O bonded to 4 Hf, 2.6 Å deep: 536.13"], "structure": {"about": "In Å, with z along the outward normal. The atoms with lines are numbered, and the rest of the species and the slab's nearest atoms follow.", "cell_ang": [[10.179, 0.0, 0.0], [0.0, 10.368, 0.0], [0.0, 0.0, 25.0]], "atoms": ["Si1 0.00 0.00 0.00", "Cl2 -0.73 -1.09 -1.75", "C3 1.43 -1.05 0.51", "Hf4 -1.33 0.55 -3.71", "O5 2.42 -0.98 -2.82", "Hf6 3.87 0.19 -3.61", "C -1.47 -0.04 1.13", "H -1.22 0.45 2.07", "H -2.31 0.50 0.67", "H -1.79 -1.06 1.34", "C 0.46 1.68 -0.59", "H 0.74 2.30 0.27", "H 1.34 1.63 -1.24", "H -0.36 2.19 -1.10", "H 2.13 -1.13 -0.33", "H 1.95 -0.59 1.35", "H 1.12 -2.05 0.81", "O -2.42 1.76 -2.72", "O 0.17 1.58 -4.34", "Hf 2.13 -2.51 -3.99", "O -1.79 -1.16 -4.73", "O -2.21 1.35 -5.39", "O 2.89 1.81 -2.80", "O 5.62 -0.95 -3.15", "O 5.24 1.62 -4.43", "O 3.52 -1.30 -5.11", "O 2.88 1.24 -5.36", "Hf 1.67 2.90 -3.90", "O 0.46 4.25 -3.07", "O 3.01 -3.91 -2.82", "O -2.29 -3.66 -2.81", "O 1.01 -1.45 -5.64", "Hf -3.52 2.93 -3.95", "Hf -0.63 2.43 -6.28", "Hf -2.91 -0.18 -6.67", "Hf 4.41 2.37 -6.22", "Hf 2.23 -0.22 -6.65", "Hf -3.38 -2.32 -3.93", "O 0.30 -3.42 -4.27"]}, "run_times": ["the ground state of a slab in VASP, in PBEsol and then r²SCAN and then HSE06, with its answer to a field (110 atoms): 1,421 s on 16 vCPUs (AMD EPYC).", "a core hole of a slab in VASP, in PBEsol and then r²SCAN and then HSE06, 6 runs (110 atoms): 944 to 1,847 s each on 16 vCPUs (AMD EPYC, Intel Xeon)."]}